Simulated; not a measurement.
{"formula": "NpTi2O6", "space_group": "C2/m", "property": "Mössbauer parameters", "of": {"nucleus": "237Np"}, "method": {"name": "r²SCAN", "program": "dft", "known_error": "In our tests its isomer shifts missed 6 measured ones by 6 mm/s on average, of a range of 92."}, "notes": ["The parameters are for atoms at rest. They are calculated with harder PAW data than usual. Velocities are for the γ ray of 59.54 keV. They are calculated without the U, on the structure and in the magnetic order that r²SCAN+U gave. The coupling is eQVzz, for the ground level's tabulated quadrupole moment Q of +3886 mb (Stone, IAEA, INDC(NDS)-0833, 2021).", "The isomer shift is against NpAl₂, from the density at the nucleus by a straight line that is fitted to the measured shifts of 6 sites. So few sites, of which only one is in a metal, make the known error itself unsure. The one of Np(VI) was missed by 16 mm/s when it was left out of the fit. We haven't compared this nucleus's calculated couplings with measured ones.", "Spin–orbit coupling is left out, which can move the gradients at and beside Np. In our tests it moved some heavy elements' by next to nothing, and Bi's in Bi₂Se₃ by over half.", "The gradients are those of the magnetic state, whose order, uneven filling of the orbitals or slight distortion can give a site a gradient or an asymmetry that the structure's symmetry forbids.", "The remaining notes are on the crystal's structure and ground state.", "The ground state's moments on neptunium are the spins alone, without the orbital moments that spin–orbit coupling brings. The real moments on neptunium, and their order, may be quite different, or they may vanish.", "r²SCAN+U can choose the wrong magnetic order, or give one to a crystal that really has none."], "caution": "The crystal's structure or ground state is in some doubt; see the notes after the results.", "structure": {"cell": {"a": 9.856, "b": 3.762, "c": 6.91, "beta": 118.96}, "sites": [["Np", "2a", 0, 0, 0], ["Ti", "4i", 0.1772, 0, 0.6109], ["O", "4i", 0.0224, 0, 0.692], ["O", "4i", 0.2782, 0, 0.403], ["O", "4i", 0.3484, 0, 0.897]], "relaxed_in": "r²SCAN+U (U = 1 eV on Np and 1.4 eV on Ti)", "starting_structure": "a calculated one, made by putting other elements into a structure from the Materials Project or the Crystallography Open Database and relaxing it with the learned potential PET-OMat"}, "values": {"sites": {"Np": {"isomer_shift_mm_per_s": -5, "quadrupole_coupling_mm_per_s": null}}}, "ground_state": {"method": "r²SCAN+U", "program": "dft", "energy_above_hull_meV_per_atom": 0, "magnetic_order": "ferromagnetic", "kind_of_order_is_decided_in_this_method": false}, "notes_on_the_results": {"notes": ["At Np the calculation gives a quadrupole coupling eQVzz of +86.47 mm/s, from Vzz = +44.2 at 89° to its shortest bond (to O) and η = 0.78, with Vzz in 10²¹ V/m².", "No quadrupole coupling is given as a value, since the f shell may be partly filled, and this calculation can't be relied on for which of its orbitals are filled.", "No hyperfine field is given, since at Np it usually comes mostly from the 5f electrons' orbital moment, which needs spin–orbit coupling.", "The remaining notes are on the crystal's structure and ground state.", "Learned potentials relaxed some other structures of this formula and put them higher, and DFT didn't calculate them, so one may still be lower.", "The magnetic order is undecided, since the lowest states are too close to rank with confidence.", "The gap depends on the order: in r²SCAN+U and on the same k-points, another state, with opposed spins and no net moment, has a gap that is 0.07 eV wider.", "The electrons with a U may settle in several states, and this is the lowest that a search found in this cell."]}, "run_times": {"this_property": ["r²SCAN single point (9 atoms, 100 k-points, spin-polarised): 23 s on 4 vCPUs (Intel Xeon).", "r²SCAN single point (9 atoms, 400 k-points, spin-polarised): 12 s on 16 vCPUs (AMD EPYC).", "r²SCAN single point with electric field gradients (9 atoms, 400 k-points, spin-polarised, 800 eV cutoff): 20 s on 16 vCPUs (AMD EPYC).", "Together these used 10 vCPU-minutes."]}}